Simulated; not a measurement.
{"formula": "Cs3Y2(NH2)9", "space_group": "R-3c", "property": "effective masses", "method": {"name": "r²SCAN without spin–orbit coupling or phonons, as the bare bands' conductivity masses, averaged over each edge's carriers at 300 K", "program": "The DFT code and BoltzTraP2 26.3.1", "known_error": "We have no test on bands as narrow as its holes', whose masses depend strongly on the functional, and whose real carriers often hop as small polarons, while in our tests the electrons' masses of 12 semiconductors were 8% off HSE06's."}, "notes": ["A carrier's mass is the harmonic mean over directions.", "The distance to the next band is the least at one k-point, among the states within 0.1 eV of the edge.", "A density-of-states mass gives the effective density of states at 300 K, and can lie under the conductivity mass where a band isn't parabolic.", "The remaining notes are on the crystal's structure and ground state.", "The gap in r²SCAN is typically 20 to 30% too narrow, by our tests."], "values": {"electron_mass_mₑ": 0.45, "electron_masses_by_direction_mₑ": {"in the ab plane": 0.47, "along c": 0.41}, "electron_density_of_states_mass_mₑ": 0.44, "effective_density_of_conduction_states_at_300_K_per_cm3": 7.3e+18, "conduction_bottom_at": "Γ", "distance_to_the_next_conduction_band_eV": 1.21, "hole_mass_mₑ": 5.4, "hole_masses_by_direction_mₑ": {"in the ab plane": 7.0, "along c": 3.7}, "hole_density_of_states_mass_mₑ": 3.4, "effective_density_of_valence_states_at_300_K_per_cm3": 1.6e+20, "valence_top_at": "Γ", "distance_to_the_next_valence_band_eV": 0.01}, "structure": {"cell": {"a": 12.232, "c": 18.064}, "sites": [["Cs", "18e", 0.3586, 0, 0.25], ["Y", "12c", 0, 0, 0.1537], ["N", "18e", 0.8564, 0, 0.25], ["N", "36f", 0.0068, 0.163, 0.4152], ["H", "36f", -0.0051, 0.2388, 0.4088], ["H", "36f", 0.0495, 0.1748, 0.4653], ["H", "36f", 0.0732, 0.2319, 0.7604]], "relaxed_in": "r²SCAN", "starting_structure": "a calculated one from the Materials Project"}, "ground_state": {"method": "r²SCAN", "program": "dft", "energy_above_hull_meV_per_atom": 0, "magnetic_order": "none"}, "run_times": {"this_property": ["r²SCAN single point with band energies, 5 runs (64 atoms, 3×3×3 k-mesh): from 17 s (bands at 14 k-points) to 86 s (bands at 320 k-points) on 16 vCPUs (AMD EPYC), summing to 4.0 min.", "BoltzTraP2, band interpolation and Boltzmann transport (64 atoms, 11 bands, 110 irreducible k-points): 3 s on 4 vCPUs (Intel Xeon).", "Together these used 64 vCPU-minutes."]}}